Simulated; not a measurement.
{"formula": "GeS2", "space_group": "Fdd2", "property": "infrared spectrum", "method": {"name": "r²SCAN+rVV10, from the harmonic vibrations at Γ and the Born charges, with the response to a field in r²SCAN", "program": "dft", "known_error": "In our tests of r²SCAN on 200 measured infrared and Raman lines of 41 crystals, half of the frequencies were within 1.6% and nine in ten within 7%, soft ones worst, but no intensity was compared with a measurement."}, "notes": ["By symmetry, the optical modes are 13A2, seen in Raman spectra alone; and 12A1 + 13B1 + 13B2, seen in both Raman and infrared spectra.", "Only a few kinds of bond are examined in naming a mode's motion, so it may also stretch others.", "The lines are at their harmonic, transverse frequencies. Stability away from Γ wasn't calculated. Intensities are areas, averaged over directions and for a mole of the formula as it's written. A relative one has the largest as 100, and is null where symmetry forbids the line. Brackets give the direction of the field that is absorbed. Only the main shares of the kinetic energy are given.", "The remaining notes are on the crystal's structure and ground state.", "The gap in r²SCAN+rVV10 is typically 20 to 30% too narrow, by our tests."], "caution": "Some of these results are doubtful; see the notes after them.", "values": {"infrared_active_lines": 38, "strongest_line_cm-1": 366, "its_intensity_km_per_mol": 165, "total_intensity_km_per_mol": 786, "highest_polar_longitudinal_frequency_cm-1": 442, "lines": [{"frequency_cm-1": 37, "symmetry": "B1 (∥ a)", "relative_intensity": 0, "raman_active": true, "kinetic_energy": "S 65%, Ge 35%"}, {"frequency_cm-1": 48, "symmetry": "A2", "relative_intensity": null, "raman_active": true, "kinetic_energy": "S 70%, Ge 30%"}, {"frequency_cm-1": 49, "symmetry": "A1 (∥ c)", "relative_intensity": 0, "raman_active": true, "kinetic_energy": "S 52%, Ge 48%"}, {"frequency_cm-1": 53, "symmetry": "B2 (∥ b)", "relative_intensity": 0, "raman_active": true, "kinetic_energy": "S 86%"}, {"frequency_cm-1": 74, "symmetry": "B2 (∥ b)", "relative_intensity": 0, "raman_active": true, "kinetic_energy": "S 61%, Ge 39%"}, {"frequency_cm-1": 95, "symmetry": "B1 (∥ a)", "relative_intensity": 0, "raman_active": true, "kinetic_energy": "S 73%, Ge 27%"}, {"frequency_cm-1": 100, "symmetry": "B1 (∥ a)", "relative_intensity": 0, "raman_active": true, "kinetic_energy": "Ge 60%, S 40%"}, {"frequency_cm-1": 100, "symmetry": "A1 (∥ c)", "relative_intensity": 2, "raman_active": true, "kinetic_energy": "S 76%, Ge 24%"}, {"frequency_cm-1": 100, "symmetry": "B2 (∥ b)", "relative_intensity": 0, "raman_active": true, "kinetic_energy": "Ge 59%, S 41%"}, {"frequency_cm-1": 100, "symmetry": "A2", "relative_intensity": null, "raman_active": true, "kinetic_energy": "S 71%, Ge 29%"}, {"frequency_cm-1": 104, "symmetry": "A1 (∥ c)", "relative_intensity": 0, "raman_active": true, "kinetic_energy": "S 54%, Ge 46%"}, {"frequency_cm-1": 104, "symmetry": "A2", "relative_intensity": null, "raman_active": true, "kinetic_energy": "S 64%, Ge 36%"}, {"frequency_cm-1": 118, "symmetry": "B1 (∥ a)", "relative_intensity": 0, "raman_active": true, "kinetic_energy": "S 82%, Ge 18%"}, {"frequency_cm-1": 119, "symmetry": "A2", "relative_intensity": null, "raman_active": true, "kinetic_energy": "Ge 55%, S 45%"}, {"frequency_cm-1": 129, "symmetry": "A1 (∥ c)", "relative_intensity": 0, "raman_active": true, "kinetic_energy": "S 60%, Ge 40%"}, {"frequency_cm-1": 133, "symmetry": "A2", "relative_intensity": null, "raman_active": true, "kinetic_energy": "S 57%, Ge 43%"}, {"frequency_cm-1": 133, "symmetry": "B2 (∥ b)", "relative_intensity": 2, "raman_active": true, "kinetic_energy": "S 80%, Ge 20%"}, {"frequency_cm-1": 137, "symmetry": "B1 (∥ a)", "relative_intensity": 12, "raman_active": true, "kinetic_energy": "S 63%, Ge 37%"}, {"frequency_cm-1": 145, "symmetry": "B2 (∥ b)", "relative_intensity": 20, "raman_active": true, "kinetic_energy": "S 59%, Ge 41%"}, {"frequency_cm-1": 145, "symmetry": "A1 (∥ c)", "relative_intensity": 0, "raman_active": true, "kinetic_energy": "S 90%"}, {"frequency_cm-1": 163, "symmetry": "B1 (∥ a)", "relative_intensity": 0, "raman_active": true, "kinetic_energy": "Ge 59%, S 41%"}, {"frequency_cm-1": 174, "symmetry": "A1 (∥ c)", "relative_intensity": 0, "raman_active": true, "kinetic_energy": "Ge 50%, S 50%"}, {"frequency_cm-1": 180, "symmetry": "B1 (∥ a)", "relative_intensity": 1, "raman_active": true, "kinetic_energy": "S 57%, Ge 43%"}, {"frequency_cm-1": 180, "symmetry": "A2", "relative_intensity": null, "raman_active": true, "kinetic_energy": "S 79%, Ge 21%"}, {"frequency_cm-1": 183, "symmetry": "B2 (∥ b)", "relative_intensity": 17, "raman_active": true, "kinetic_energy": "S 52%, Ge 48%"}, {"frequency_cm-1": 203, "symmetry": "A2", "relative_intensity": null, "raman_active": true, "kinetic_energy": "Ge 55%, S 45%"}, {"frequency_cm-1": 230, "symmetry": "B2 (∥ b)", "relative_intensity": 0, "raman_active": true, "kinetic_energy": "Ge 68%, S 32%"}, {"frequency_cm-1": 339, "symmetry": "A1 (∥ c)", "relative_intensity": 1, "raman_active": true, "kinetic_energy": "S 96%", "motion": "stretches Ge–S"}, {"frequency_cm-1": 345, "symmetry": "B1 (∥ a)", "relative_intensity": 59, "raman_active": true, "kinetic_energy": "S 87%", "motion": "stretches Ge–S"}, {"frequency_cm-1": 346, "symmetry": "A2", "relative_intensity": null, "raman_active": true, "kinetic_energy": "S 97%", "motion": "stretches Ge–S"}, {"frequency_cm-1": 348, "symmetry": "B2 (∥ b)", "relative_intensity": 33, "raman_active": true, "kinetic_energy": "S 83%, Ge 17%", "motion": "stretches Ge–S"}, {"frequency_cm-1": 361, "symmetry": "A1 (∥ c)", "relative_intensity": 44, "raman_active": true, "kinetic_energy": "S 73%, Ge 27%", "motion": "stretches Ge–S"}, {"frequency_cm-1": 366, "symmetry": "B2 (∥ b)", "relative_intensity": 100, "raman_active": true, "kinetic_energy": "S 73%, Ge 27%", "motion": "stretches Ge–S"}, {"frequency_cm-1": 368, "symmetry": "A1 (∥ c)", "relative_intensity": 0, "raman_active": true, "kinetic_energy": "S 98%", "motion": "stretches Ge–S"}, {"frequency_cm-1": 370, "symmetry": "B1 (∥ a)", "relative_intensity": 89, "raman_active": true, "kinetic_energy": "S 77%, Ge 23%", "motion": "stretches Ge–S"}, {"frequency_cm-1": 370, "symmetry": "A2", "relative_intensity": null, "raman_active": true, "kinetic_energy": "S 88%", "motion": "stretches Ge–S"}, {"frequency_cm-1": 373, "symmetry": "A1 (∥ c)", "relative_intensity": 9, "raman_active": true, "kinetic_energy": "S 77%, Ge 23%", "motion": "stretches Ge–S"}, {"frequency_cm-1": 376, "symmetry": "B1 (∥ a)", "relative_intensity": 6, "raman_active": true, "kinetic_energy": "S 77%, Ge 23%", "motion": "stretches Ge–S"}, {"frequency_cm-1": 376, "symmetry": "A2", "relative_intensity": null, "raman_active": true, "kinetic_energy": "S 68%, Ge 32%", "motion": "stretches Ge–S"}, {"frequency_cm-1": 377, "symmetry": "B2 (∥ b)", "relative_intensity": 22, "raman_active": true, "kinetic_energy": "S 69%, Ge 31%", "motion": "stretches Ge–S"}, {"frequency_cm-1": 388, "symmetry": "B2 (∥ b)", "relative_intensity": 1, "raman_active": true, "kinetic_energy": "S 71%, Ge 29%", "motion": "stretches Ge–S"}, {"frequency_cm-1": 389, "symmetry": "A2", "relative_intensity": null, "raman_active": true, "kinetic_energy": "S 79%, Ge 21%", "motion": "stretches Ge–S"}, {"frequency_cm-1": 399, "symmetry": "B1 (∥ a)", "relative_intensity": 2, "raman_active": true, "kinetic_energy": "S 62%, Ge 38%", "motion": "stretches Ge–S"}, {"frequency_cm-1": 403, "symmetry": "B2 (∥ b)", "relative_intensity": 8, "raman_active": true, "kinetic_energy": "S 77%, Ge 23%", "motion": "stretches Ge–S"}, {"frequency_cm-1": 404, "symmetry": "B1 (∥ a)", "relative_intensity": 0, "raman_active": true, "kinetic_energy": "S 71%, Ge 29%", "motion": "stretches Ge–S"}, {"frequency_cm-1": 408, "symmetry": "A1 (∥ c)", "relative_intensity": 6, "raman_active": true, "kinetic_energy": "S 71%, Ge 29%", "motion": "stretches Ge–S"}, {"frequency_cm-1": 413, "symmetry": "A2", "relative_intensity": null, "raman_active": true, "kinetic_energy": "S 70%, Ge 30%", "motion": "stretches Ge–S"}, {"frequency_cm-1": 421, "symmetry": "A2", "relative_intensity": null, "raman_active": true, "kinetic_energy": "S 67%, Ge 33%", "motion": "stretches Ge–S"}, {"frequency_cm-1": 423, "symmetry": "B2 (∥ b)", "relative_intensity": 6, "raman_active": true, "kinetic_energy": "S 68%, Ge 32%", "motion": "stretches Ge–S"}, {"frequency_cm-1": 433, "symmetry": "A1 (∥ c)", "relative_intensity": 24, "raman_active": true, "kinetic_energy": "S 58%, Ge 42%", "motion": "stretches Ge–S"}, {"frequency_cm-1": 434, "symmetry": "B1 (∥ a)", "relative_intensity": 5, "raman_active": true, "kinetic_energy": "S 59%, Ge 41%", "motion": "stretches Ge–S"}]}, "structure": {"cell": {"a": 11.762, "b": 22.524, "c": 6.885}, "sites": [["Ge", "8a", 0, 0, 0], ["Ge", "16b", 0.1243, 0.1124, 0.2664], ["S", "16b", 0.0497, 0.4258, 0.3032], ["S", "16b", 0.0595, 0.3716, 0.8175], ["S", "16b", 0.0908, 0.2712, 0.4115]], "relaxed_in": "r²SCAN+rVV10", "starting_structure": "a calculated one from the Materials Project"}, "ground_state": {"method": "r²SCAN+rVV10", "program": "dft", "energy_above_hull_meV_per_atom": 6, "magnetic_order": "none"}, "notes_on_the_results": {"notes": ["The second strongest line, at 370 cm⁻¹, is 89% as strong as the strongest, so a small error could make them change places.", "The Born charges, as means over directions and each element's atoms, are 2.73 for Ge and −1.36 for S. A line's dipole needn't follow from the mean Born charges, since their principal values run from 1.58 to 3.83 for Ge and from −2.48 to −0.51 for S.", "The remaining notes are on the crystal's structure and ground state.", "The crystal's relaxation began in space group Pc with 36 atoms in the primitive cell, and ended within 0.03 Å of the higher symmetry of space group Fdd2.", "The crystal lies 6 meV per atom above another structure of this formula, a measured one (COD 1528803) in space group I-42d."]}, "run_times": {"this_property": ["r²SCAN+rVV10 finite-difference Γ-point phonons with their ground state (18 atoms, 32 k-points): 2.5 min on 16 vCPUs (Intel Xeon).", "r²SCAN DFPT permittivity and Born charges with their ground state (18 atoms, 32 k-points, further k-points of its own for the field's response): 21 s on 16 vCPUs (AMD EPYC).", "Together these used 46 vCPU-minutes."]}}